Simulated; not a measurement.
{"formula": "CoNi3Si8", "space_group": "Pm-3m", "property": "pair of antisites", "of": {"defect": "Co and Ni on each other's sites", "charge": 0}, "method": {"name": "r²SCAN supercell, relaxed in a fixed cell", "program": "dft", "known_error": "It wasn't checked against measurement; in seven tests a larger cell changed it by up to 0.34 eV, and may change it by more where the two atoms aren't neighbours or leave their sites."}, "notes": ["Two nearby atoms of unlike elements, from among Co, Ni and Si, were exchanged in a supercell of 48 atoms that repeats every 9.3 Å, and all atoms were relaxed in the fixed cell."], "structure": {"cell": {"a": 5.351}, "sites": [["Co", "1a", 0, 0, 0], ["Ni", "3c", 0, 0.5, 0.5], ["Si", "8g", 0.2481, 0.2481, 0.2481]], "relaxed_in": "r²SCAN", "starting_structure": "an ordered model of a disordered alloy, made by putting other elements into a structure from the Materials Project or the Crystallography Open Database and relaxing it with the learned potential PET-OMat"}, "values": {"energy_to_exchange_two_nearby_atoms_eV": 0.07}, "ground_state": {"method": "r²SCAN", "program": "dft", "energy_above_hull_meV_per_atom": 0, "magnetic_order": "none"}, "notes_on_the_results": {"notes": ["The cheapest pair is Co–Ni (3.78 Å), whose exchange takes 0.07 eV.", "The mean distance to the atoms that were nearest to each site goes from 2.30 to 2.32 Å with Ni on Co's site (8 Si) and from 2.32 to 2.30 Å with Co on Ni's site (8 Si).", "A learned potential (PET-OMat) gave DFT its first guess, and found no other low minimum by pushing the atoms around this pair, leaving aside any in which it goes back. Further pairs were relaxed only with that potential, which puts Ni–Si (2.32 Å) and Co–Si (2.30 Å) higher, though it can misrank them."]}, "run_times": {"this_property": ["The learned potential PET-OMat, relaxations of a supercell with an antisite pair (48 atoms, 3 defect positions): 23 s on 16 vCPUs (Intel Xeon).", "r²SCAN relaxation in a fixed cell, 2 runs (48 atoms, 3×3×3 k-mesh, 4 steps): 18 to 24 s each on 16 vCPUs (AMD EPYC).", "r²SCAN single point, 3 runs (48 atoms): from 40 s (3×3×3 k-mesh, spin-polarised) to 1.9 min (7×7×7 k-mesh) on 16 vCPUs (AMD EPYC), summing to 3.2 min.", "r²SCAN single point, 2 runs (12 atoms): 6 s (108 k-points) and 10 s (1,372 k-points) on 4 vCPUs (AMD EPYC).", "Together these used 70 vCPU-minutes.", "Its runs, timed or not, include those on the perfect crystal."]}}